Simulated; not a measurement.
{"formula": "Ca3Al2Si3O12", "space_group": "Ia-3d", "property": "electric field gradients and quadrupole couplings", "method": {"name": "r²SCAN", "program": "dft", "known_error": "In our tests on 74 crystals, 83 quadrupole couplings of various elements lay typically 10% from the measured ones, and within 25% four times in five, though small ones can be far off."}, "notes": ["The gradients are for atoms at rest. Vzz is the tensor's principal value of largest size. A coupling is the size of eQVzz/h, for the isotope's tabulated quadrupole moment Q (Stone, IAEA, INDC(NDS)-0833, 2021).", "The remaining notes are on the crystal's structure and ground state.", "The gap in r²SCAN is typically 20 to 30% too narrow, by our tests."], "structure": {"cell": {"a": 11.846}, "sites": [["Ca", "24c", 0.125, 0, 0.25], ["Al", "16a", 0, 0, 0], ["Si", "24d", 0.375, 0, 0.25], ["O", "96h", 0.0383, 0.0451, 0.6512]], "relaxed_in": "r²SCAN", "starting_structure": "a measured one from the Crystallography Open Database"}, "values": {"sites": {"Ca": {"Vzz_1e21_V_per_m2": -3.72, "asymmetry": 0.11, "isotope": "43Ca", "quadrupole_coupling_size_MHz": 3.67, "highest_NQR_line_MHz": 0.786}, "Al": {"Vzz_1e21_V_per_m2": 0.98, "asymmetry": 0.0, "Vzz_axis": "along ⟨111⟩", "isotope": "27Al", "quadrupole_coupling_size_MHz": 3.47, "highest_NQR_line_MHz": 1.04}, "Si": {"Vzz_1e21_V_per_m2": -1.37, "asymmetry": 0.0}, "O": {"Vzz_1e21_V_per_m2": 7.12, "asymmetry": 0.37, "isotope": "17O", "quadrupole_coupling_size_MHz": 4.41, "highest_NQR_line_MHz": 1.29}}}, "ground_state": {"method": "r²SCAN", "program": "dft", "energy_above_hull_meV_per_atom": 0, "magnetic_order": "none"}, "notes_on_the_results": {"notes": ["Among the atoms of Al, Vzz lies along 4 different directions.", "By Löwdin's projections, Al's p orbital along the axis of Vzz holds 0.43 electrons, and the two across it 0.43 each on average. These counts move charge from anions to cations, so they compare only between sites with like neighbours, and to about 0.03 electron. In our tests an imbalance of under 0.2 electron followed the gradient poorly."]}, "run_times": {"this_property": ["r²SCAN single point with electric field gradients (80 atoms, 4×4×4 k-mesh): 14 s on 16 vCPUs (AMD EPYC).", "r²SCAN single point (80 atoms, 4×4×4 k-mesh): 30 s on 16 vCPUs (AMD EPYC).", "Together these used 12 vCPU-minutes."]}}